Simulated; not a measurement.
{"material": "amorphous SiO₂/largely crystalline HfO₂ with an oxide layer of 50% Li and 50% Lu", "family": "dipole layers between amorphous silica and largely crystalline hafnia", "design": {"dopant": "Li", "codopant": "Lu", "share": 50}, "added_cations_1e14_per_cm2": {"Li": 3.63, "Lu": 3.63}, "method": "Learned potentials made this structure. NEP89 quenched the two films, and PET-MAD relaxed them, and then, with every mass set to 25 u, melted the middle of the stack at 5000 K, held it at 3200 K for 4.5 ps, cooled it to 1400 K in 9 ps and then to 100 K, and relaxed it. r²SCAN at 500 eV (PAW, Γ point, dipole correction) then relaxed it for up to 12 steps, towards 0.12 eV/Å. Atoms tagged 0 stayed where the potentials put them, and those tagged 2 moved as one body. The undoped stacks' and crystalline oxides' values were calculated beforehand in the DFT code, with the same PAW files. A threshold shift is the vacuum step of a blank, which is the same stack with a layer of HfO₂, less this stack's.", "check_against_measurements": "This method missed its check: for six elements, differences between mean shifts were 0.32 V off, where 0.25 was allowed and predicting no change gives 0.44. That supports a large change's direction, and not its size. The other quantities are unchecked. No measured shift was compared for Li. No measured shift was compared for Lu.", "limits": "There is no silicon channel, gate metal or fixed charge, and the layer was put at the interface by hand. The potentials have no explicit long-range electrostatics. PET-MAD's energies favour large dipoles more than r²SCAN's do, so it probably exaggerates differences between layers. The slab's free faces can set its gap. The melt's height is fixed by an assumed volume for each oxide, which the added thickness mostly repeats.", "note": "This is one small glass. Its step scatters from glass to glass by 0.6 to 1.2 V, depending on the layer, so only the mean of many is a prediction. A state's shares are as the DFT code divides it among the atoms, and another division would give other shares.", "zero_of_the_shifts": "The blank only adds HfO₂ to HfO₂, which should shift nothing, yet its vacuum step lies 0.26 ± 0.05 V from that of the stack with no layer, for an unknown cause. So the zero of these shifts is unsure by about that much, and those from the blank were mostly more negative than the measured ones.", "threshold_shift_of_all_cells_V": {"mean": -0.632, "standard_error": 0.084, "cells": 128, "mean_from_the_stack_with_no_layer": -0.367}, "r2SCAN": {"vacuum_step_hafnia_less_silica_eV": -4.42, "slab_gap_eV": 1.524, "highest_filled_state_shares": {"Si": 0.03, "O": 0.94, "Hf": 0.0, "Li": 0.02, "Lu": 0.01}, "lowest_empty_state_shares": {"Si": 0.01, "O": 0.39, "Hf": 0.6, "Li": 0.0, "Lu": 0.0}, "threshold_shift_V": 2.018, "largest_force_left_eV_per_angstrom": 0.076, "dopants": {"Li": {"effective_coordination_number": 3.07, "oxygen_bond_angstrom": 1.992, "share_of_its_oxygens_on_Si": 0.85, "share_of_its_oxygens_on_Hf": 0.38}, "Lu": {"effective_coordination_number": 4.54, "oxygen_bond_angstrom": 2.171, "share_of_its_oxygens_on_Si": 0.78, "share_of_its_oxygens_on_Hf": 0.33}}, "Si_O_Si_bridges": 35, "oxygens_on_one_Si": 28, "O_O_bonds": 0}, "structure_from_the_learned_potentials": {"cell_angstrom": [10.5, 10.5, 28.0], "elements": "Si O O O O O Si Si Si O O Si O O O O Si O Si O O Si Si O O O Si O O Si O O Si Si O Si O Si O O Si Si Si O O O O O Si O O O O O O O O O Si O O O Si O Si O Si O O O Si O Hf Hf Hf O O O O O O O O O O O O Hf Hf Hf O O Hf Hf Hf O Hf Hf O Hf Hf O O O O O Hf O O O Hf Hf O Hf O O O Hf O Hf O O O O O O O O Hf O O O O O O Hf Hf Hf O Hf O O O O O Li Lu Lu O Li O Li O O O Lu Li O Lu O", "tags": "1110001011101001010110000001010001111000110010010101001010110110100101012222112221122111111211222121212111221111211122122111122222122121222111221111111111111111", "positions_angstrom": [[9.62, 6.889, 13.136], [8.684, 6.945, 11.88], [5.778, 8.902, 9.949], [1.648, 9.165, 5.509], [3.771, 7.743, 5.131], [7.476, 1.032, 5.772], [6.243, 0.363, 14.165], [8.667, 5.42, 8.185], [8.051, 5.84, 19.21], [9.185, 7.712, 14.487], [7.0, 3.011, 10.652], [5.131, 8.196, 5.918], [2.087, 2.199, 12.807], [7.151, 5.95, 8.065], [3.136, 3.356, 7.074], [2.349, 10.083, 13.168], [9.757, 3.975, 6.163], [0.734, 7.082, 12.977], [4.71, 3.02, 7.046], [7.608, 0.211, 9.951], [1.835, 4.319, 9.219], [0.182, 9.459, 6.125], [2.316, 7.725, 5.827], [6.136, 0.165, 7.794], [9.752, 8.157, 5.788], [8.655, 4.036, 7.351], [6.038, 0.501, 6.234], [1.45, 4.844, 14.333], [9.465, 2.635, 5.358], [1.898, 5.876, 13.083], [4.958, 1.707, 6.108], [1.26, 6.576, 5.408], [10.224, 6.617, 5.973], [4.904, 7.831, 10.796], [6.758, 0.98, 15.658], [5.527, 2.636, 10.131], [6.883, 4.668, 18.742], [5.891, 5.716, 7.076], [1.317, 1.88, 8.376], [0.708, 3.971, 6.88], [6.16, 10.407, 9.436], [4.778, 5.092, 11.812], [0.189, 0.71, 8.535], [9.818, 6.382, 7.544], [0.142, 7.532, 16.754], [0.458, 9.828, 7.701], [9.933, 0.17, 5.409], [5.168, 1.008, 10.325], [9.016, 1.282, 6.125], [3.286, 5.592, 12.141], [6.062, 6.858, 5.902], [10.387, 0.603, 10.106], [9.345, 1.273, 7.746], [4.539, 5.926, 7.968], [3.608, 7.568, 9.816], [2.402, 7.455, 7.437], [9.212, 5.274, 13.598], [9.585, 5.311, 5.235], [9.218, 7.28, 16.041], [5.712, 4.68, 13.057], [4.741, 8.423, 7.489], [7.493, 3.592, 14.923], [8.82, 4.505, 14.994], [5.104, 2.772, 8.591], [1.616, 0.889, 13.697], [5.697, 9.625, 5.412], [1.774, 3.389, 7.945], [1.048, 4.869, 11.906], [5.662, 4.224, 6.476], [4.502, 3.681, 10.95], [3.788, 7.325, 8.244], [4.492, 8.378, 12.216], [4.486, 4.555, 22.429], [7.986, 9.807, 22.447], [6.236, 1.89, 21.332], [7.986, 0.775, 21.055], [5.114, 1.421, 13.659], [8.715, 2.309, 16.968], [6.238, 8.513, 22.816], [4.487, 3.302, 20.844], [7.99, 8.557, 20.862], [8.006, 8.047, 16.828], [9.789, 9.491, 18.876], [6.234, 5.702, 22.862], [6.233, 0.456, 22.868], [3.702, 8.026, 16.368], [5.653, 9.427, 14.562], [0.459, 3.407, 13.109], [3.669, 8.94, 18.017], [2.912, 2.053, 16.717], [4.203, 5.358, 17.454], [4.486, 0.774, 21.047], [10.056, 0.624, 17.731], [0.854, 3.697, 18.682], [4.486, 9.809, 22.444], [0.986, 0.776, 21.048], [0.986, 4.556, 22.435], [8.078, 2.952, 18.693], [4.488, 8.554, 20.861], [6.0, 0.828, 17.541], [7.985, 4.555, 22.433], [6.808, 7.022, 19.211], [2.736, 0.459, 22.865], [6.203, 2.135, 19.186], [3.969, 0.468, 17.469], [9.949, 3.31, 14.974], [2.738, 7.145, 21.342], [9.733, 3.263, 22.808], [9.279, 4.648, 18.935], [9.84, 2.103, 19.29], [4.807, 3.958, 18.615], [0.748, 8.097, 18.566], [9.739, 8.515, 22.818], [7.823, 8.812, 18.692], [7.865, 0.341, 18.266], [2.637, 7.506, 19.128], [7.987, 6.03, 21.049], [9.735, 1.893, 21.336], [0.988, 2.152, 17.413], [9.738, 7.146, 21.343], [2.738, 5.704, 22.862], [1.358, 5.088, 17.427], [9.65, 0.067, 15.94], [9.301, 7.057, 19.207], [2.892, 3.098, 18.77], [2.737, 3.263, 22.8], [0.982, 3.303, 20.85], [9.737, 0.458, 22.869], [2.736, 1.892, 21.331], [7.986, 3.303, 20.847], [10.47, 1.164, 13.591], [9.736, 5.703, 22.862], [0.988, 6.028, 21.048], [2.136, 1.073, 15.239], [0.987, 8.554, 20.861], [8.834, 1.524, 14.949], [0.986, 9.81, 22.443], [6.237, 7.146, 21.341], [6.235, 3.261, 22.802], [2.725, 5.541, 16.017], [3.391, 3.683, 15.527], [9.3, 3.156, 12.038], [4.488, 6.028, 21.044], [2.736, 8.516, 22.815], [1.689, 9.713, 17.948], [6.169, 8.406, 16.104], [8.044, 4.858, 11.477], [3.644, 8.677, 14.054], [9.073, 5.18, 9.713], [2.523, 4.09, 10.833], [5.113, 2.725, 17.023], [3.804, 0.934, 12.112], [7.679, 0.646, 13.391], [2.89, 6.698, 14.294], [8.824, 5.657, 16.134], [5.397, 3.3, 14.627], [0.494, 5.313, 9.999], [5.581, 6.278, 10.984], [8.752, 1.218, 11.243], [5.801, 9.311, 18.038]]}, "structure_after_r2SCAN": {"cell_angstrom": [10.5, 10.5, 28.0], "elements": "Si O O O O O Si Si Si O O Si O O O O Si O Si O O Si Si O O O Si O O Si O O Si Si O Si O Si O O Si Si Si O O O O O Si O O O O O O O O O Si O O O Si O Si O Si O O O Si O Hf Hf Hf O O O O O O O O O O O O Hf Hf Hf O O Hf Hf Hf O Hf Hf O Hf Hf O O O O O Hf O O O Hf Hf O Hf O O O Hf O Hf O O O O O O O O Hf O O O O O O Hf Hf Hf O Hf O O O O O Li Lu Lu O Li O Li O O O Lu Li O Lu O", "tags": "1110001011101001010110000001010001111000110010010101001010110110100101012222112221122111111211222121212111221111211122122111122222122121222111221111111111111111", "positions_angstrom": [[9.826, 6.957, 13.021], [8.847, 6.977, 11.804], [5.805, 8.87, 9.893], [1.648, 9.165, 5.509], [3.771, 7.743, 5.131], [7.476, 1.032, 5.772], [6.556, 0.383, 14.041], [8.667, 5.42, 8.185], [8.414, 5.914, 19.054], [9.413, 7.794, 14.371], [7.125, 2.973, 10.562], [5.131, 8.196, 5.918], [2.368, 2.333, 12.723], [7.151, 5.95, 8.065], [3.136, 3.356, 7.074], [2.7, 10.205, 12.932], [9.757, 3.975, 6.163], [0.943, 7.161, 12.888], [4.71, 3.02, 7.046], [7.681, 0.082, 9.924], [1.868, 4.32, 9.218], [0.182, 9.459, 6.125], [2.316, 7.725, 5.827], [6.136, 0.165, 7.794], [9.752, 8.157, 5.788], [8.655, 4.036, 7.351], [6.038, 0.501, 6.234], [1.665, 4.892, 14.255], [9.465, 2.635, 5.358], [2.084, 5.945, 13.008], [4.958, 1.707, 6.108], [1.26, 6.576, 5.408], [10.224, 6.617, 5.973], [4.984, 7.78, 10.738], [7.086, 1.007, 15.524], [5.628, 2.61, 10.081], [7.234, 4.752, 18.59], [5.891, 5.716, 7.076], [1.317, 1.88, 8.376], [0.708, 3.971, 6.88], [6.227, 10.358, 9.394], [4.958, 5.078, 11.739], [0.189, 0.71, 8.535], [9.818, 6.382, 7.544], [0.472, 7.614, 16.586], [0.458, 9.828, 7.701], [9.933, 0.17, 5.409], [5.286, 0.99, 10.321], [9.016, 1.282, 6.125], [3.505, 5.582, 12.185], [6.062, 6.858, 5.902], [10.426, 0.616, 10.11], [9.345, 1.273, 7.746], [4.539, 5.926, 7.968], [3.635, 7.539, 9.834], [2.402, 7.455, 7.437], [9.47, 5.351, 13.533], [9.585, 5.311, 5.235], [9.527, 7.354, 15.911], [5.997, 4.697, 12.922], [4.741, 8.423, 7.489], [7.747, 3.699, 14.867], [9.096, 4.576, 14.92], [5.104, 2.772, 8.591], [1.967, 0.975, 13.548], [5.697, 9.625, 5.412], [1.774, 3.389, 7.945], [1.234, 4.95, 11.835], [5.662, 4.224, 6.476], [4.645, 3.659, 10.942], [3.788, 7.325, 8.244], [4.67, 8.271, 12.203], [4.857, 4.646, 22.287], [8.357, 9.899, 22.305], [6.607, 1.982, 21.19], [8.357, 0.867, 20.913], [5.434, 1.448, 13.54], [9.019, 2.361, 16.835], [6.609, 8.604, 22.674], [4.858, 3.393, 20.702], [8.361, 8.648, 20.72], [8.328, 8.112, 16.718], [10.171, 9.542, 18.716], [6.605, 5.794, 22.72], [6.604, 0.548, 22.726], [4.23, 8.206, 16.267], [5.959, 9.457, 14.424], [0.668, 3.46, 12.99], [4.083, 9.012, 17.946], [3.249, 2.022, 16.57], [4.51, 5.37, 17.25], [4.857, 0.866, 20.905], [10.378, 0.686, 17.579], [1.225, 3.725, 18.539], [4.856, 9.9, 22.302], [1.357, 0.867, 20.906], [1.357, 4.648, 22.293], [8.439, 3.039, 18.546], [4.859, 8.646, 20.719], [6.382, 0.894, 17.417], [8.356, 4.646, 22.291], [7.166, 7.097, 19.093], [3.107, 0.55, 22.723], [6.569, 2.222, 19.048], [4.352, 0.537, 17.43], [10.215, 3.377, 14.89], [3.109, 7.236, 21.2], [10.104, 3.354, 22.666], [9.638, 4.722, 18.828], [10.203, 2.181, 19.152], [5.15, 4.013, 18.414], [1.126, 8.158, 18.38], [10.11, 8.607, 22.676], [8.187, 8.89, 18.553], [8.244, 0.42, 18.168], [3.001, 7.558, 19.017], [8.358, 6.122, 20.907], [10.106, 1.985, 21.194], [1.343, 2.189, 17.254], [10.108, 7.237, 21.201], [3.109, 5.795, 22.72], [1.665, 5.164, 17.338], [9.943, 0.112, 15.822], [9.66, 7.131, 19.073], [3.24, 3.14, 18.674], [3.108, 3.355, 22.658], [1.352, 3.394, 20.708], [10.108, 0.55, 22.727], [3.107, 1.983, 21.189], [8.356, 3.394, 20.705], [10.828, 1.221, 13.573], [10.107, 5.795, 22.72], [1.359, 6.119, 20.906], [2.561, 0.998, 15.095], [1.357, 8.645, 20.719], [9.151, 1.568, 14.79], [1.357, 9.901, 22.301], [6.608, 7.237, 21.199], [6.606, 3.352, 22.66], [2.962, 5.492, 15.838], [3.642, 3.646, 15.38], [9.411, 3.17, 12.105], [4.858, 6.119, 20.902], [3.107, 8.607, 22.673], [2.083, 9.757, 17.793], [6.375, 8.383, 15.961], [8.144, 4.885, 11.496], [3.889, 8.776, 13.997], [9.108, 5.154, 9.705], [2.682, 4.098, 10.757], [5.448, 2.763, 16.859], [4.066, 0.793, 11.879], [7.986, 0.667, 13.267], [3.051, 6.802, 14.276], [9.156, 5.73, 16.065], [5.684, 3.313, 14.5], [0.553, 5.376, 9.9], [5.7, 6.248, 10.864], [8.756, 1.301, 11.099], [6.189, 9.412, 18.005]]}, "run_times": ["melt and quench of 2 cells with the learned potential PET-MAD, 64 runs (160 atoms): 1,886 to 5,383 s each on 4 vCPUs (AMD EPYC, Intel Xeon).", "r²SCAN relaxation, 128 runs (160 atoms): 102 to 1,441 s each on 16 vCPUs (AMD EPYC, Intel Xeon).", "HSE06 single point, 4 runs (160 atoms): 375 to 519 s each on 16 vCPUs (AMD EPYC)."]}